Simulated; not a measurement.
{"series": "Ions by the loss of Br from SiFBrₙ, in the gas", "what_changes": "the number of Br ligands, n", "about": "These values are gathered from the members' own records, and the series may have further members that aren't given here. A pair of members is compared in the methods that have both. The methods disagree on it if two put it in opposite orders, each by more than any stated margin, and it's otherwise too close to tell if one is within that margin. Signs are counted likewise. A percentage is null where the mean size is within the margin. Agreement between methods doesn't show that they're right.", "quantities": [{"quantity": "the threshold at 0 K of dissociative attachment, with the electron on what is lost, in eV", "methods_and_checks": ["A threshold is the least energy that an electron has to bring for the parts at rest, with no barrier or resonance calculated, and a negative one means that the step gives out energy. Single points in PySCF, in a triple-zeta basis with diffuse functions (quadruple zeta for CCSD(T)), on ωB97X-D3(BJ) structures, with a shared spin–orbit shift and, unless the value is vertical, zero-point energy. A member may never have been made. Each ion has the lowest form that any start reached. Other isomers weren't searched for, and may lie lower. Thresholds of attachment aren't checked against measurements."], "members": [{"member": "e⁻ + SiFBr → SiF + Br⁻", "ωB97M-V": 0.7, "PBE0-D3(BJ)": 0.65, "r²SCAN-D4": 0.65, "B2GP-PLYP-D3(BJ)": 0.63, "CCSD(T)": 0.61}, {"member": "e⁻ + SiFBr2 → SiFBr + Br⁻", "ωB97M-V": -1.37, "PBE0-D3(BJ)": -1.0, "r²SCAN-D4": -0.9, "B2GP-PLYP-D3(BJ)": -1.14, "CCSD(T)": -1.26}, {"member": "e⁻ + SiFBr3 → SiFBr2 + Br⁻", "ωB97M-V": 0.69, "PBE0-D3(BJ)": 0.58, "r²SCAN-D4": 0.51, "B2GP-PLYP-D3(BJ)": 0.64, "CCSD(T)": 0.66}], "agreement": {"margin": 0.05, "all methods": {"on_each_member's_sign": {"agree": 3, "disagree": 0}, "on_each_pair's_order": {"agree": 2, "disagree": 0, "too_close_to_tell": 1}}, "PBE0-D3(BJ) against ωB97M-V": {"on_each_member's_sign": {"agree": 3, "disagree": 0}, "on_each_pair's_order": {"agree": 2, "disagree": 0, "too_close_to_tell": 1}, "mean_difference": 0.07, "mean_absolute_difference_as_percent_of_the_mean_size": 19.2, "mean_absolute_difference_in_changes_between_members_as_percent_of_their_mean_size": 23.2}, "r²SCAN-D4 against ωB97M-V": {"on_each_member's_sign": {"agree": 3, "disagree": 0}, "on_each_pair's_order": {"agree": 2, "disagree": 0, "too_close_to_tell": 1}, "mean_difference": 0.08, "mean_absolute_difference_as_percent_of_the_mean_size": 25.4, "mean_absolute_difference_in_changes_between_members_as_percent_of_their_mean_size": 31.4}, "B2GP-PLYP-D3(BJ) against ωB97M-V": {"on_each_member's_sign": {"agree": 3, "disagree": 0}, "on_each_pair's_order": {"agree": 2, "disagree": 0, "too_close_to_tell": 1}, "mean_difference": 0.0367, "mean_absolute_difference_as_percent_of_the_mean_size": 12.7, "mean_absolute_difference_in_changes_between_members_as_percent_of_their_mean_size": 14.5}, "CCSD(T) against ωB97M-V": {"on_each_member's_sign": {"agree": 3, "disagree": 0}, "on_each_pair's_order": {"agree": 2, "disagree": 0, "too_close_to_tell": 1}, "mean_difference": -0.00333, "mean_absolute_difference_as_percent_of_the_mean_size": 8.3, "mean_absolute_difference_in_changes_between_members_as_percent_of_their_mean_size": 9.7}}}, {"quantity": "the threshold at 0 K of dissociative ionisation, in eV", "methods_and_checks": ["A threshold is the least energy that an electron has to bring for the parts at rest, with no barrier or resonance calculated, and a negative one means that the step gives out energy. Single points in PySCF, in a triple-zeta basis with diffuse functions (quadruple zeta for CCSD(T)), on ωB97X-D3(BJ) structures, with a shared spin–orbit shift and, unless the value is vertical, zero-point energy. A member may never have been made. Each ion has the lowest form that any start reached. Other isomers weren't searched for, and may lie lower. The check that follows covers only the members that are marked as within it. On 16 measured thresholds of dissociative ionisation (of halomethanes, three hydrides and three carbonyls), ωB97M-V is off by a mean of 0.25 eV (2.1%), which passes the limit of 3% that was set beforehand, as do its trends."], "members": [{"member": "e⁻ + SiFBr → SiF⁺ + Br + 2 e⁻", "ωB97M-V": 11.09, "PBE0-D3(BJ)": 11.44, "r²SCAN-D4": 11.54, "B2GP-PLYP-D3(BJ)": 11.2, "CCSD(T)": 11.23}, {"member": "e⁻ + SiFBr2 → SiFBr⁺ + Br + 2 e⁻", "ωB97M-V": 11.75, "PBE0-D3(BJ)": 11.98, "r²SCAN-D4": 12.02, "B2GP-PLYP-D3(BJ)": 11.84, "CCSD(T)": 11.87}, {"member": "e⁻ + SiFBr3 → SiFBr2⁺ + Br + 2 e⁻", "ωB97M-V": 11.75, "PBE0-D3(BJ)": 11.85, "r²SCAN-D4": 11.87, "B2GP-PLYP-D3(BJ)": 11.76, "CCSD(T)": 11.81}], "agreement": {"margin": 0.05, "all methods": {"on_each_member's_sign": {"agree": 3, "disagree": 0}, "on_each_pair's_order": {"agree": 2, "disagree": 0, "too_close_to_tell": 1}}, "PBE0-D3(BJ) against ωB97M-V": {"on_each_member's_sign": {"agree": 3, "disagree": 0}, "on_each_pair's_order": {"agree": 2, "disagree": 0, "too_close_to_tell": 1}, "mean_difference": 0.227, "mean_absolute_difference_as_percent_of_the_mean_size": 2.0, "mean_absolute_difference_in_changes_between_members_as_percent_of_their_mean_size": 37.9}, "r²SCAN-D4 against ωB97M-V": {"on_each_member's_sign": {"agree": 3, "disagree": 0}, "on_each_pair's_order": {"agree": 2, "disagree": 0, "too_close_to_tell": 1}, "mean_difference": 0.28, "mean_absolute_difference_as_percent_of_the_mean_size": 2.4, "mean_absolute_difference_in_changes_between_members_as_percent_of_their_mean_size": 50.0}, "B2GP-PLYP-D3(BJ) against ωB97M-V": {"on_each_member's_sign": {"agree": 3, "disagree": 0}, "on_each_pair's_order": {"agree": 2, "disagree": 0, "too_close_to_tell": 1}, "mean_difference": 0.07, "mean_absolute_difference_as_percent_of_the_mean_size": 0.6, "mean_absolute_difference_in_changes_between_members_as_percent_of_their_mean_size": 15.2}, "CCSD(T) against ωB97M-V": {"on_each_member's_sign": {"agree": 3, "disagree": 0}, "on_each_pair's_order": {"agree": 2, "disagree": 0, "too_close_to_tell": 1}, "mean_difference": 0.107, "mean_absolute_difference_as_percent_of_the_mean_size": 0.9, "mean_absolute_difference_in_changes_between_members_as_percent_of_their_mean_size": 12.1}}}, {"quantity": "the threshold at 0 K of dissociative attachment, with the electron on what remains, in eV", "methods_and_checks": ["A threshold is the least energy that an electron has to bring for the parts at rest, with no barrier or resonance calculated, and a negative one means that the step gives out energy. Single points in PySCF, in a triple-zeta basis with diffuse functions (quadruple zeta for CCSD(T)), on ωB97X-D3(BJ) structures, with a shared spin–orbit shift and, unless the value is vertical, zero-point energy. A member may never have been made. Each ion has the lowest form that any start reached. Other isomers weren't searched for, and may lie lower. Thresholds of attachment aren't checked against measurements."], "members": [{"member": "e⁻ + SiFBr → SiF⁻ + Br", "ωB97M-V": 3.19, "PBE0-D3(BJ)": 2.96, "r²SCAN-D4": 2.95, "B2GP-PLYP-D3(BJ)": 3.1, "CCSD(T)": 3.04}, {"member": "e⁻ + SiFBr2 → SiFBr⁻ + Br", "ωB97M-V": 1.03, "PBE0-D3(BJ)": 1.21, "r²SCAN-D4": 1.33, "B2GP-PLYP-D3(BJ)": 1.18, "CCSD(T)": 1.09}, {"member": "e⁻ + SiFBr3 → SiFBr2⁻ + Br", "ωB97M-V": 0.84, "PBE0-D3(BJ)": 1.0, "r²SCAN-D4": 1.08, "B2GP-PLYP-D3(BJ)": 0.98, "CCSD(T)": 0.95}], "agreement": {"margin": 0.05, "all methods": {"on_each_member's_sign": {"agree": 3, "disagree": 0}, "on_each_pair's_order": {"agree": 3, "disagree": 0}}, "PBE0-D3(BJ) against ωB97M-V": {"on_each_member's_sign": {"agree": 3, "disagree": 0}, "on_each_pair's_order": {"agree": 3, "disagree": 0}, "mean_difference": 0.0367, "mean_absolute_difference_as_percent_of_the_mean_size": 11.3, "mean_absolute_difference_in_changes_between_members_as_percent_of_their_mean_size": 17.4}, "r²SCAN-D4 against ωB97M-V": {"on_each_member's_sign": {"agree": 3, "disagree": 0}, "on_each_pair's_order": {"agree": 3, "disagree": 0}, "mean_difference": 0.1, "mean_absolute_difference_as_percent_of_the_mean_size": 15.4, "mean_absolute_difference_in_changes_between_members_as_percent_of_their_mean_size": 23.0}, "B2GP-PLYP-D3(BJ) against ωB97M-V": {"on_each_member's_sign": {"agree": 3, "disagree": 0}, "on_each_pair's_order": {"agree": 3, "disagree": 0}, "mean_difference": 0.0667, "mean_absolute_difference_as_percent_of_the_mean_size": 7.5, "mean_absolute_difference_in_changes_between_members_as_percent_of_their_mean_size": 10.2}, "CCSD(T) against ωB97M-V": {"on_each_member's_sign": {"agree": 3, "disagree": 0}, "on_each_pair's_order": {"agree": 3, "disagree": 0}, "mean_difference": 0.00667, "mean_absolute_difference_as_percent_of_the_mean_size": 6.3, "mean_absolute_difference_in_changes_between_members_as_percent_of_their_mean_size": 11.1}}}]}